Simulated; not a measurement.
{"formula": "HfGeO4", "space_group": "I4_1/a", "property": "electronic permittivity and Born charges", "method": {"name": "HSE06 perturbation theory, with the ions held, on the structure from r²SCAN", "program": "our DFT code", "known_error": "In our tests of HSE06 on 19 crystals without moments, the electronic permittivity was typically 2% from the measured one, and at worst 35% too low."}, "notes": ["The indices and the reflectance, at normal incidence, hold well below the gap and above the vibrations, and the polarisability is by Clausius and Mossotti's relation. A single permittivity is a mean over directions, and the single index and the reflectance follow from the mean electronic permittivity. The principal indices are listed lowest first, and the birefringence is their spread.", "Tensors have x along a and y in the plane of a and b, and a Born tensor is that of the atom at its site's listed position, with a row for each direction of the field.", "The structure's stability wasn't tested in HSE06.", "The values leave out spin–orbit coupling.", "The remaining notes are on the crystal's structure and ground state.", "The gap in r²SCAN is typically 20 to 30% too narrow, by our tests."], "structure": {"origin_choice": 2, "cell": {"a": 4.854, "c": 10.52}, "sites": [["Hf", "4a", 0, 0.25, 0.125], ["Ge", "4b", 0, 0.25, 0.625], ["O", "16f", 0.1725, 0.0182, 0.2933]], "relaxed_in": "r²SCAN", "starting_structure": "a measured one from the Crystallography Open Database"}, "values": {"electronic_permittivity": 4.12, "refractive_index": 2.03, "principal_refractive_indices": [1.995, 2.048, 2.048], "birefringence": 0.053, "reflectance_below_the_gap": 0.116, "electronic_polarisability_Å3_per_formula_unit": 7.55, "electronic_permittivity_tensor": [[4.19, 0, 0], [0, 4.19, 0], [0, 0, 3.98]], "born_charges_e": [{"site": "Hf", "mean": 5.09, "tensor": [[5.1, -0.03, 0], [0.03, 5.1, 0], [0, 0, 5.07]]}, {"site": "Ge", "mean": 3.92, "tensor": [[4.12, -0.01, 0], [0.01, 4.12, 0], [0, 0, 3.52]]}, {"site": "O", "mean": -2.25, "tensor": [[-2.31, -0.5, -0.36], [-0.51, -2.31, 0.31], [-0.22, 0.33, -2.15]]}]}, "ground_state": {"method": "r²SCAN", "program": "our DFT code", "energy_above_hull_meV_per_atom": 0, "magnetic_order": "none"}, "notes_on_the_results": {"notes": ["The remaining notes are on the crystal's structure and ground state.", "An estimate puts this formula's other structure higher. It rests on a stored DFT result in VASP's r²SCAN+D4, shifted by a fit to the scale of our DFT code's r²SCAN. Only the shift depends on a structure that a learned potential relaxed."]}, "run_times": {"this_property": ["Our DFT code, HSE06 single point (12 atoms, 3×3×3 k-mesh): 15 s on 16 vCPUs (AMD EPYC).", "Our DFT code, HSE06 DFPT permittivity and Born charges with their ground state (12 atoms, 3×3×3 k-mesh, 6×6×6 k-mesh for the field's response in a reduced basis, 3×3×3 k-mesh for the exact exchange in that response): 7.9 min on 16 vCPUs (AMD EPYC).", "Together these used 2.2 vCPU-hours."]}}